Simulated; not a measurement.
{"material": "AlN with Mg on 16.7% of the cation sites and Hf on 16.7% of the cation sites, as a (0001) film at -2% biaxial strain", "series": ["AlN with 8 Mg on cation sites and 8 X on cation sites, in a cell of 48 formula units, as a film at -2% strain: the element X changes", "AlN with n Mg on cation sites and n Hf on cation sites, in a cell of 48 formula units, as a film at -2% strain: the number n changes", "AlN with 8 Mg on cation sites and 8 Hf on cation sites, in a cell of 48 formula units, as a film: the strain changes", "AlN with 8 X on cation sites and 8 Hf on cation sites, in a cell of 48 formula units, as a film at -2% strain: the element X changes"], "method": "Plane-wave PAW DFT in our DFT code, with static nuclei, in a neutral periodic cell of 48 formula units, Al32Mg8Hf8N48. Structures were searched with the learned potential PET-MAD, which also proposed the steps, and relaxed on r²SCAN+rVV10's forces at the k-point (¼, ¼, ¼). Values in r²SCAN, PBEsol and LDA are each relaxed again in that functional, on its own lattice, and HSE06's are single points on the r²SCAN+rVV10 structures. Energies, gaps and charges are taken on four k-points that include Γ, after a search for lower electronic states, which also tries spin in the main method, and in the others if the gap is narrow. A gap is between the last filled and the first empty level there, a defect's included. The smooth cutoff is centred at 570 eV, or 510 eV in HSE06. The film is a bulk cell with no surfaces, whose plane is held at this strain from the same composition's stress-free wurtzite phase (positive is tensile). Its height is free. The cations are in one fixed quasi-random arrangement. Coordinations are Hoppe's effective ones, with their weighted bond lengths. The dopants' and vacancies' sites aren't searched again in the reversed state, so it can differ in energy. Uniform reversal is a climbing elastic band on which the columns of atoms along c are held in step. The atoms are otherwise free. A barrier is its top over the starting state. That top wasn't tested for a second unstable direction, so a lower way may lie beside it. The polarisation is half the charge that a reversal moves along c, by Berry phases. Those phases, and the images' and the reversed state's energies, are at (¼, ¼, ¼). The steepest slope is the field along c at which the band's own path would run downhill throughout. Nothing is relaxed in a field, so it only estimates the intrinsic coercive field. Real films switch by nuclei and moving walls, at lower fields. The free path holds no atoms, and its barrier depends on the cell's size. It was searched with PET-MAD, on which its way between the saddles rests. The other methods have only the saddle that is highest in the main one.", "known_errors": ["The checks against measurements give mean differences, for r²SCAN+rVV10 unless another method is named. Our marks were set beforehand. A value's is in brackets, and changes between compositions or stresses have to be within 50% of their size, with 80% going the right way.", "The polarisation, against the remanent one of AlScN, AlBN, AlYN, AlGdN, GaScN and ZnMgO films: 7% off on 15 values (mark 10%); the changes are 37% off; 6 of 6 go the right way. This met our marks.", "The steepest slope of a uniform reversal's energy against its polarisation, in stress-free cells, against alloy films' coercive fields: 4.0 times as large on 9 values (mark 50%). This missed our marks. In clamped AlScN it's 6 times. Films switch by nuclei and moving walls.", "That slope's relative changes, against those of coercive fields: the changes are 39% off; 12 of 14 go the right way. This met our marks.", "Barriers have no measured values. Other dopants weren't checked, nor the effects of vacancies.", "VASP's r²SCAN+rVV10 differs by 1% on 6 barriers (of 228 meV per formula unit on average).", "In undoped crystals, on 24 barriers (of 409 meV per formula unit on average), the differences from the RPA are 3% for r²SCAN+rVV10, 4% for r²SCAN, 8% for PBEsol, 4% for LDA and 2% for HSE06.", "The free path is searched twice, the second time harder, and the lower sound one is kept. ", "Our DFT code warns that the Berry phases' mesh is coarse, but 2×2×4 k-points changed 7 polarisations by 0.2% at most.", "Another quasi-random arrangement of the dopants changed 12 uniform barriers by 4% on average, and 19 meV per formula unit at most."], "starting_state": {"r²SCAN+rVV10": {"a_A": 3.171, "c_A": 5.13, "c_over_a": 1.618, "mean_u": 0.3811, "least_and_most_buckling_of_a_column_A": [0.42, 0.71], "volume_per_cation_site_A3": 22.34, "by_element": {"Al": {"coordination": 3.9, "bond_A": 1.887, "bader_charge_e": 2.5}, "Mg": {"coordination": 3.9, "bond_A": 2.04, "bader_charge_e": 1.69}, "Hf": {"coordination": 3.9, "bond_A": 2.027, "bader_charge_e": 2.31}, "N": {"coordination": 3.8, "bond_A": 1.924, "bader_charge_e": -2.33}}, "mean_stress_in_the_plane_GPa": -7.1}, "gap_eV": {"r²SCAN+rVV10": 2.62, "HSE06": 3.37}}, "uniform_reversal": {"by the layered hexagonal structure": {"motion": "Each buckled layer flattens, and buckles the other way.", "barrier_meV_per_formula_unit": {"r²SCAN+rVV10": 401.1, "r²SCAN": 406.9, "PBEsol": 366.1, "LDA": 370.3, "HSE06": 401.1}, "polarisation_uC_per_cm2": {"r²SCAN+rVV10": 128.4, "r²SCAN": 128.3, "PBEsol": 127.6, "LDA": 129.3}, "steepest_slope_as_a_field_there_and_back_MV_per_cm": {"r²SCAN+rVV10": [32.9, 32.4], "r²SCAN": [33.0, 32.7], "PBEsol": [30.2, 29.8], "LDA": [31.3, 30.6]}, "reversed_state's_energy_meV_per_formula_unit": {"r²SCAN+rVV10": -6.0, "r²SCAN": -5.7, "PBEsol": -5.7, "LDA": -6.1}, "r²SCAN+rVV10": {"anions'_mean_travel_against_the_cations_A": 1.218, "effective_charge_of_an_anion_over_that_travel_e": -2.94, "images": {"charge_switched_uC_per_cm2": [0.0, 7.1, 19.7, 40.1, 66.9, 96.5, 126.7, 158.3, 188.8, 216.4, 236.9, 249.3, 256.7], "energy_meV_per_formula_unit": [0.0, 17.2, 71.4, 163.6, 277.1, 367.7, 401.0, 365.2, 270.6, 154.6, 63.2, 10.9, -6.0], "largest_force_left_eV_per_A": 0.07}}, "top": {"r²SCAN+rVV10": {"a_A": 3.171, "c_A": 4.629, "c_over_a": 1.46, "mean_u": 0.4988, "least_and_most_buckling_of_a_column_A": [-0.02, 0.01], "volume_per_cation_site_A3": 20.15, "by_element": {"Al": {"coordination": 3.3, "bond_A": 1.802, "bader_charge_e": 2.52}, "Mg": {"coordination": 3.6, "bond_A": 1.943, "bader_charge_e": 1.69}, "Hf": {"coordination": 4.1, "bond_A": 2.001, "bader_charge_e": 2.31}, "N": {"coordination": 3.3, "bond_A": 1.845, "bader_charge_e": -2.34}}, "mean_stress_in_the_plane_GPa": -39.3}, "gap_eV": {"r²SCAN+rVV10": 1.32, "HSE06": 2.02}}}}, "lowest_free_path_found": {"search": "PET-MAD relaxed 10 paths, towards 1 reversed state. The one that was kept, by its r²SCAN+rVV10 top, began as the route by the layered hexagonal structure, taken by single columns. It has 23 high summits in PET-MAD, of which r²SCAN+rVV10 refined 1.", "barrier_meV_per_formula_unit": {"r²SCAN+rVV10": 69.3, "r²SCAN": 65.1, "PBEsol": 67.0, "LDA": 70.8, "HSE06": 64.5}, "r²SCAN+rVV10": {"barrier_eV_per_cell": 3.33, "barrier_over_the_lowest_uniform_one": 0.17, "columns_at_the_top": {"under a fifth of the way": 7, "on their way": 1, "over four fifths of the way": 16}}, "top": {"r²SCAN+rVV10": {"a_A": 3.171, "c_A": 5.236, "c_over_a": 1.651, "mean_u": 0.5471, "least_and_most_buckling_of_a_column_A": [-0.74, 0.76], "volume_per_cation_site_A3": 22.8, "by_element": {"Al": {"coordination": 3.9, "bond_A": 1.88, "bader_charge_e": 2.5}, "Mg": {"coordination": 3.8, "bond_A": 2.038, "bader_charge_e": 1.69}, "Hf": {"coordination": 4.0, "bond_A": 2.022, "bader_charge_e": 2.31}, "N": {"coordination": 3.8, "bond_A": 1.918, "bader_charge_e": -2.33}}, "mean_stress_in_the_plane_GPa": -7.2}, "gap_eV": {"r²SCAN+rVV10": 2.73, "HSE06": 3.5}}}, "changes": {"from": "AlN with Mg on 16.7% of the cation sites and Hf on 16.7% of the cation sites, as a (0001) film at 0% biaxial strain", "the barrier to uniform reversal by the layered hexagonal structure, in meV per formula unit": {"r²SCAN+rVV10": 146.4, "r²SCAN": 143.5, "PBEsol": 143.4, "LDA": 149.2, "HSE06": 143.5, "methods_agree_on_the_sign": "yes"}, "the barrier on the lowest free path found, in meV per formula unit": {"r²SCAN+rVV10": 4.9, "r²SCAN": 3.1, "PBEsol": 4.0, "LDA": 6.0, "HSE06": 3.5, "methods_agree_on_the_sign": "yes"}, "the polarisation that reverses by the layered hexagonal structure, in μC/cm²": {"r²SCAN+rVV10": 12.0, "r²SCAN": 11.6, "PBEsol": 12.4, "LDA": 12.9, "methods_agree_on_the_sign": "yes"}}, "r²SCAN+rVV10_structure_at_the_top_by_the_layered_hexagonal_structure": {"cell_A": [[9.513, 0.0, 0.0], [0.0, 10.985, 0.0], [0.0, 0.0, 9.257]], "fractional_positions": {"Al": "0.9953 0.0166 0.9755; 0.1634 0.2467 0.9776; 0.9977 0.1636 0.2323; 0.9868 0.0040 0.4647; 0.1597 0.2459 0.4653; 0.9981 0.1674 0.7092; 0.1602 0.4114 0.7132; 0.0005 0.6778 0.2159; 0.1667 0.9335 0.2240; 0.9931 0.5014 0.4705; 0.9954 0.6688 0.7225; 0.1627 0.9327 0.7164; 0.3321 0.1676 0.2346; 0.5009 0.4015 0.2266; 0.5068 0.2423 0.4897; 0.3370 0.4949 0.9600; 0.5067 0.7441 0.9402; 0.4972 0.9246 0.2156; 0.5128 0.7531 0.5009; 0.5003 0.9177 0.7260; 0.8311 0.2439 0.9537; 0.6629 0.1553 0.2231; 0.6689 0.9924 0.4730; 0.8264 0.2435 0.4872; 0.6694 0.1552 0.7209; 0.8371 0.4119 0.7137; 0.6656 0.4997 0.9420; 0.8339 0.9245 0.1922; 0.6726 0.5018 0.4994; 0.8294 0.7578 0.4830; 0.6781 0.6695 0.7266; 0.8357 0.9220 0.7478", "Mg": "0.1643 0.4106 0.2265; 0.3366 0.0037 0.9648; 0.3418 0.0071 0.4761; 0.3258 0.1660 0.7100; 0.5048 0.4147 0.7181; 0.3353 0.6660 0.7197; 0.6594 0.9911 0.9694; 0.8303 0.7572 0.9588", "Hf": "0.0005 0.4957 0.9698; 0.1738 0.7662 0.9567; 0.1642 0.7600 0.4797; 0.5007 0.2479 0.9537; 0.3390 0.6647 0.2149; 0.3367 0.4873 0.4805; 0.8293 0.4066 0.2310; 0.6734 0.6690 0.2148", "N": "0.9967 0.0033 0.2205; 0.1601 0.2393 0.2284; 0.9920 0.1676 0.4720; 0.1459 0.4125 0.4715; 0.9959 0.0056 0.7187; 0.1522 0.2534 0.7135; 0.9967 0.1780 0.9687; 0.1795 0.4105 0.9673; 0.9985 0.5152 0.2116; 0.1610 0.7637 0.2184; 0.9871 0.6629 0.4746; 0.1548 0.9331 0.4632; 0.9970 0.5018 0.7280; 0.1575 0.7606 0.7166; 0.0021 0.6718 0.9629; 0.1540 0.9366 0.9756; 0.3349 0.0035 0.2249; 0.5038 0.2419 0.2168; 0.3343 0.1865 0.4610; 0.5231 0.4063 0.4727; 0.3334 0.9907 0.7152; 0.5108 0.2410 0.7245; 0.3221 0.1722 0.9820; 0.5028 0.4280 0.9690; 0.3434 0.4869 0.2311; 0.5044 0.7631 0.2217; 0.3485 0.6704 0.4615; 0.5093 0.9098 0.4741; 0.3226 0.4933 0.7066; 0.5139 0.7477 0.7186; 0.3457 0.6573 0.9771; 0.4926 0.8992 0.9659; 0.6662 0.9943 0.2242; 0.8282 0.2316 0.2261; 0.6672 0.1585 0.4724; 0.8333 0.4131 0.4704; 0.6691 0.9937 0.7166; 0.8300 0.2489 0.7137; 0.6783 0.1608 0.9692; 0.8181 0.4067 0.9731; 0.6536 0.4909 0.2220; 0.8466 0.7633 0.2247; 0.6717 0.6636 0.4667; 0.8338 0.9163 0.4698; 0.6825 0.5057 0.7184; 0.8363 0.7555 0.7165; 0.6653 0.6590 0.9725; 0.8438 0.9259 0.9688"}}, "run_times": ["one route's r²SCAN+rVV10 relaxations and elastic bands in our DFT code, with starts and steps from PET-MAD (96 atoms): 753 s on 8 vCPUs (AMD EPYC 9755).", "a search for paths with PET-MAD, and its r²SCAN+rVV10 saddles in our DFT code, 2 runs (96 atoms): 2,959 to 6,810 s each on 16 vCPUs (AMD EPYC 9755, Intel Xeon 6975P-C).", "r²SCAN+rVV10 single points in our DFT code, with a search for lower electronic states and Bader charges (96 atoms): 520 s on 8 vCPUs (AMD EPYC 9755).", "the phases, bands and saddle relaxed again in r²SCAN, in our DFT code, with steps from PET-MAD (96 atoms): 481 s on 8 vCPUs (AMD EPYC 9755).", "r²SCAN single points in our DFT code, with a search for lower electronic states (96 atoms): 305 s on 8 vCPUs (AMD EPYC 9755).", "the phases, bands and saddle relaxed again in PBEsol, in our DFT code, with steps from PET-MAD (96 atoms): 372 s on 8 vCPUs (AMD EPYC 9755).", "PBEsol single points in our DFT code, with a search for lower electronic states (96 atoms): 50 s on 8 vCPUs (AMD EPYC 9755).", "the phases, bands and saddle relaxed again in LDA, in our DFT code, with steps from PET-MAD (96 atoms): 529 s on 8 vCPUs (AMD EPYC 9755).", "LDA single points in our DFT code, with a search for lower electronic states (96 atoms): 48 s on 8 vCPUs (AMD EPYC 9755).", "HSE06 single points in our DFT code, with a search for lower electronic states (96 atoms): 64 s on one H100.", "r²SCAN+rVV10 single points in our DFT code, with a search for lower electronic states and Berry phases (96 atoms): 673 s on 8 vCPUs (AMD EPYC 9755).", "r²SCAN single points in our DFT code, with a search for lower electronic states and Berry phases (96 atoms): 471 s on 8 vCPUs (AMD EPYC 9755).", "PBEsol single points in our DFT code, with a search for lower electronic states and Berry phases (96 atoms): 118 s on 8 vCPUs (AMD EPYC 9755).", "LDA single points in our DFT code, with a search for lower electronic states and Berry phases (96 atoms): 133 s on 8 vCPUs (AMD EPYC 9755)."]}